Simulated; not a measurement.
{"formula": "GeTeCl", "space_group": "P-1", "property": "band gap", "method": {"name": "HSE06, without phonons or spin–orbit coupling, but for the values that name the coupling", "program": "dft", "known_error": "In our tests on 27 semiconductors to which it gave under 1 eV, HSE06 missed the measured gap by 0.2 eV on average."}, "notes": ["HSE06's band edges were sought on its k-mesh, at points where the ground state's bands lie at or near their edges, and where its own levels pointed to a narrower gap. So a place that symmetry doesn't fix is usually taken from those bands, and is only rough.", "The change that spin–orbit coupling makes to the gap is from HSE06 made self-consistent with it.", "In our tests on 16 gaps under 4 eV, HSE06 with the coupling was 0.2 eV narrower than measured on average, and it can be 1 eV narrower in an ionic crystal.", "Coordinates of k are in the reciprocal axes of the conventional cell."], "values": {"band_gap_eV": 0.56, "gap_type": "indirect", "valence_top_at": "zone-boundary point k = (0.5, −0.5, 0)", "conduction_bottom_at": "zone-boundary point k = (0, 0.5, −0.5)", "least_direct_gap_eV": 1.03, "least_direct_gap_at": "near k = (−0.19, 0.43, 0.37)", "band_gap_with_spin_orbit_eV": 0.49, "least_direct_gap_with_spin_orbit_eV": 0.98}, "structure": {"cell": {"a": 5.351, "b": 5.762, "c": 6.438, "alpha": 103.23, "beta": 108.73, "gamma": 104.73}, "sites": [["Ge", "2i", 0.1039, 0.0308, 0.3261], ["Te", "2i", 0.4085, 0.1976, 0.0612], ["Cl", "2i", 0.1994, 0.6642, 0.3085]], "relaxed_in": "r²SCAN+rVV10", "starting_structure": "a calculated one from the Alexandria database"}, "ground_state": {"method": "r²SCAN+rVV10", "program": "dft", "energy_above_hull_meV_per_atom": 60, "band_gap_eV": 0.26, "band_gap_with_spin_orbit_eV": 0.21, "magnetic_order": "none"}, "run_times": {"this_property": ["HSE06 single point with band energies, 2 runs (6 atoms): 8 s (3×3×3 k-mesh, bands at 3 k-points) and 26 s (100 k-points, bands at 10 k-points) on 16 vCPUs.", "HSE06+SOC single point with band energies (6 atoms, 3×3×3 k-mesh, bands at 3 k-points): 2.1 min on 16 vCPUs (Intel Xeon).", "Together these used 43 vCPU-minutes."]}}